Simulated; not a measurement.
{"formula": "LiPuO2(PO4)", "space_group": "P-1", "property": "relaxed structure and formation energy", "method": {"name": "r²SCAN", "program": "dft", "known_error": "On compounds of Pa to Cm in our tests, with or without rVV10, it missed over 50 measured formation enthalpies by 0.07 to 0.08 eV per atom and 147 volumes by 2.2% on average."}, "notes": ["A learned potential took the relaxation's first steps, and DFT finished it. No distortion of lower symmetry was looked for, except any that an order of spins or orbitals brings, so the crystal may be unstable against one.", "The values with spin–orbit coupling rest on a further run, with no atom moved and the spins started along c. All the others leave it out. With Pa to Cm we haven't tested the coupling's effect on the formation energy against measurement, and it can differ much between functionals and between programs.", "The hull is built from a list of measured and predicted phases of these elements, in the same method. Most of those were relaxed by a learned potential and then loosely by DFT, which in a few left the potential's cell as it was.", "In our tests the cohesive energies of Th to Cm missed by up to 1 eV per atom.", "The density takes Pu's mass number as 244.", "A label such as Pu1 counts that element's sites, in the structure's order.", "Our list of phases has no other structure of this formula, so none was compared.", "A partly filled 5f shell has several states in r²SCAN, and a calculation can end in one that is up to 0.1 eV per atom above the lowest, with another gap and another ranking of the magnetic orders.", "The moments on plutonium are the spins alone, without the orbital moment, which opposes the spin and is usually as large or larger. The real moments on plutonium, and their order, may be quite different, or they may vanish.", "Plutonium has no stable isotope, so this crystal is radioactive.", "With spin–orbit coupling a gap in r²SCAN is usually too narrow, so it needn't be nearer the real one than the gap without.", "r²SCAN can choose the wrong magnetic order, or give one to a crystal that really has none."], "caution": "Some of these results are doubtful; see the notes after them.", "structure": {"cell": {"a": 4.931, "b": 5.07, "c": 9.942, "alpha": 89.99, "beta": 82.65, "gamma": 74.74}, "sites": [["Li", "2i", 0.0631, 0.5475, 0.2288], ["Pu", "1a", 0, 0, 0], ["Pu", "1h", 0.5, 0.5, 0.5], ["P", "2i", 0.4289, 0.9719, 0.2557], ["O", "2i", 0.1695, 0.532, 0.5972], ["O", "2i", 0.2316, 0.6759, 0.0083], ["O", "2i", 0.2217, 0.1466, 0.1649], ["O", "2i", 0.2769, 0.1476, 0.8279], ["O", "2i", 0.3107, 0.7356, 0.3136], ["O", "2i", 0.4521, 0.1527, 0.3738]], "relaxed_in": "r²SCAN", "before_relaxation": {"source": "a guess, made by putting other elements into another crystal's structure, and relaxing or resizing it with learned potentials", "space_group": "P-1", "cell": {"a": 4.928, "b": 5.137, "c": 9.722, "alpha": 89.75, "beta": 82.43, "gamma": 75.52}, "sites": [["Li", "2i", 0.0676, 0.5498, 0.2224], ["Pu", "1a", 0, 0, 0], ["Pu", "1h", 0.5, 0.5, 0.5], ["P", "2i", 0.4249, 0.9781, 0.2573], ["O", "2i", 0.1658, 0.5324, 0.6017], ["O", "2i", 0.2244, 0.6743, 0.0103], ["O", "2i", 0.2248, 0.149, 0.1626], ["O", "2i", 0.2779, 0.1367, 0.8245], ["O", "2i", 0.3072, 0.7427, 0.3142], ["O", "2i", 0.4446, 0.158, 0.3771]]}}, "values": {"formation_energy_eV_per_atom": -2.621, "energy_above_hull_meV_per_atom": 0, "cohesive_energy_eV_per_atom": 5.43, "band_gap_eV": 1.5, "gap_is_direct": true, "least_direct_gap_eV": 1.5, "density_g_per_cm3": 5.28, "volume_Å3_per_atom": 13.2, "magnetic_order": "ferromagnetic", "kind_of_order_is_decided_in_this_method": false, "net_moment_μB_per_formula_unit": 2.0, "formation_energy_with_spin_orbit_eV_per_atom": -2.655, "band_gap_with_spin_orbit_eV": 1.39, "dimensions_of_bonding": 3, "is_polar": false, "nearest_neighbours_Å": {"P–O": 1.52, "Pu–O": 1.75, "Li–O": 2.0}, "neighbours": {"Li": "5 O (4 at 2.00 to 2.10 and 1 at 2.40 Å)", "Pu1 and Pu2": "6 O (2 at 1.75 and 4 at 2.24 to 2.36 Å, the nearest two 180° apart) [PuO₆ octahedron, uneven bonds, angles 79 to 101°]", "P": "4 O (1 at 1.52 and 3 at 1.55 Å)", "O1": "1 Pu at 1.75 Å and 1 Li at 2.05 Å", "O2": "1 Pu at 1.75 Å and 1 Li at 2.40 Å", "O3, O4 and O5": "1 P at 1.55 Å, 1 Li at 2.00 to 2.10 Å and 1 Pu at 2.30 to 2.36 Å", "O6": "1 P at 1.52 Å and 1 Pu at 2.24 Å"}, "shortest_distances_of_other_pairs_Å": {"Li–Pu": 3.22}, "lowest_mixture_of_other_formulas": [{"formula": "PuO(PO4)", "space_group": "P-1", "share_of_atoms": 0.518, "formation_energy_eV_per_atom": -2.793, "structure_is_by_analogy": true}, {"formula": "Li3PO4", "space_group": "Pmn2_1", "share_of_atoms": 0.296, "formation_energy_eV_per_atom": -2.588, "structure_is_from": "the Materials Project"}, {"formula": "PuO2", "space_group": "Fm-3m", "share_of_atoms": 0.111, "formation_energy_eV_per_atom": -3.581, "structure_is_from": "the Materials Project"}, {"formula": "O2", "space_group": "C2/m", "share_of_atoms": 0.074, "formation_energy_eV_per_atom": -0.028, "structure_is_from": "the Materials Project"}], "energy_above_that_mixture_meV_per_atom": -6}, "notes_on_the_results": {"notes": ["Another state ties with parallel spins, which are shown by convention.", "The lowest orders that were compared lie within 1 meV per magnetic atom of each other, so in this method the crystal would order only below about 10 K, if at all, unless other pairs of spins couple more strongly.", "Through its 5 O, Li shares an edge with 1 Pu, and corners with 3 Pu and 3 P. Through its 6 O, Pu1 shares edges with 2 Li, and corners with 2 Li and 4 P. Through its 6 O, Pu2 shares corners with 4 Li and 4 P. Through its 4 O, P shares corners with 3 Li and 4 Pu.", "The formation energy is relative to bcc Li, distorted δ-Pu (not its usual form, antiferromagnetic in r²SCAN, unlike the real metal), black P (measured enthalpies usually start from red P or else from white P, which lies higher) and O₂ molecules.", "The relaxed crystal is itself among the listed phases, one built by analogy with a form of LiUAsO₆.", "The magnetic order is undecided, since the lowest states are too close to rank with confidence.", "The gap depends on the order: in r²SCAN and on the same k-points, another state, with opposed spins and no net moment, has a gap that is 0.12 eV wider.", "The band gap is direct, at the zone-boundary point k = (0.5, 0.5, 0). Both edges of the gap belong to the majority spin. r²SCAN puts the filled 5f levels of plutonium too high and the empty ones too low, so the real gap may be much wider than r²SCAN's, as it was by 1.5 to 2 eV in our tests of three dioxides. Here k is in the reciprocal axes of the conventional cell."]}, "run_times": {"relaxation_and_ground_state": ["The learned potential PET-OMat, first guess at the structure, which DFT may not use (18 atoms): 11 s on 4 vCPUs (AMD EPYC).", "r²SCAN single point, 33 runs (spin-polarised): from 9 s (18 atoms, 40 k-points, light settings) to 3.0 min (36 atoms, 25 k-points, light settings) on 16 vCPUs, summing to 30 min.", "r²SCAN single point (18 atoms, 40 k-points, light settings): 25 s on 4 vCPUs (Intel Xeon).", "r²SCAN relaxation (18 atoms, 40 k-points, spin-polarised, 13 steps): 3.9 min on 16 vCPUs (Intel Xeon).", "r²SCAN single point with band energies, 4 runs (18 atoms, spin-polarised): from 24 s (24 k-points, bands at 15 k-points) to 1.9 min (168 k-points, bands at 144 k-points) on 16 vCPUs, summing to 4.5 min.", "r²SCAN+SOC single point with band energies, 2 runs (18 atoms, 24 k-points): 80 s (bands at 15 k-points) and 6.2 min (with a search for the band edges over many further k-points) on 16 vCPUs (AMD EPYC).", "Together these used 12 vCPU-hours."]}}